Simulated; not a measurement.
{"formula": "Sr2Pt2Sn", "space_group": "Immm", "property": "electric field gradients and quadrupole couplings", "method": {"name": "r²SCAN", "program": "dft", "known_error": "These runs use's own PAW data, which differ from the ground state's."}, "notes": ["The gradients are for atoms at rest. Vzz is the tensor's principal value of largest size. A coupling is the size of eQVzz/h, for the isotope's tabulated quadrupole moment Q (Stone, IAEA, INDC(NDS)-0833, 2021).", "Spin–orbit coupling is left out, which can move the gradients at and beside Pt and Sn. In our tests it moved some heavy elements' by next to nothing, and Bi's in Bi₂Se₃ by over half.", "We haven't compared a gradient at Pt with measurement, so the known error doesn't cover it."], "caution": "Some of these results are doubtful; see the notes after them.", "values": {"sites": {"Sr": {"Vzz_1e21_V_per_m2": -6.17, "asymmetry": 0.64, "isotope": "87Sr", "quadrupole_coupling_size_MHz": 45.5, "highest_NQR_line_MHz": 7.33}, "Pt": {"Vzz_1e21_V_per_m2": 28.8, "asymmetry": 0.85, "Vzz_axis": "along c"}, "Sn": {"Vzz_1e21_V_per_m2": 3.81, "asymmetry": 0.13}}}, "structure": {"cell": {"a": 4.517, "b": 5.854, "c": 9.493}, "sites": [["Sr", "4i", 0, 0, 0.3005], ["Pt", "4g", 0, 0.2667, 0], ["Sn", "2b", 0, 0.5, 0.5]], "relaxed_in": "r²SCAN", "starting_structure": "a calculated one from the Alexandria database"}, "ground_state": {"method": "r²SCAN", "program": "dft", "energy_above_hull_meV_per_atom": 31, "magnetic_order": "none"}, "notes_on_the_results": {"notes": ["By Löwdin's projections in the DFT code, Pt's d orbitals hold 9.12 electrons, and dxy + dx²−y² − (dxz + dyz)/2 − dz² is −0.14, with z along the axis of Vzz. These counts move charge from anions to cations, so they compare only between sites with like neighbours, and to about 0.03 electron. A positive imbalance makes Vzz more positive, but uneven p orbitals, which aren't counted, often outweigh it.", "The gradient at Pt is what is left of large parts that cancel.", "At Sr and Sn, a coarser mesh of k-points may change the gradient by up to a quarter, or by 0.04 × 10²¹ V/m² where it is small.", "Where the asymmetry is near 1, Vzz's sign and axis say little.", "The remaining notes are on the crystal's structure and ground state.", "The crystal lies 31 meV per atom above another structure of this formula, one from OQMD in space group C2/c."]}, "run_times": {"this_property": ["r²SCAN single point with electric field gradients (5 atoms, 3,645 k-points): 64 s on 4 vCPUs (Intel Xeon).", "r²SCAN single point with electric field gradients on a coarser k-mesh as a check (5 atoms, 1,568 k-points): 50 s on 4 vCPUs (Intel Xeon).", "r²SCAN single point (5 atoms, 784 k-points): 26 s on 4 vCPUs (Intel Xeon).", "Together these used 9.3 vCPU-minutes."]}}